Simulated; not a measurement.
{"formula": "InBF4", "space_group": "Pnma", "property": "surface energy and band edges", "of": {"face": "(1 0 1)", "termination": "In, with 2 F at 0.61 Å beneath it as cut"}, "method": {"name": "r²SCAN on a slab", "program": "dft"}, "notes": ["The cut parts a slightly buckled plane of atoms, and a face that ends in the whole plane can have very different values.", "The cut breaks 15.4 In–F (2.82 to 3.09 Å) bonds per nm², for the two new faces together.", "The slab is bare and stoichiometric. A learned potential (PET-OMat) chose its cut and starting positions, from which r²SCAN relaxed it.", "The remaining notes are on the crystal's structure and ground state.", "The gap of a halide in r²SCAN is typically 25 to 35% too narrow, by our tests."], "caution": "Some of these results are doubtful; see the notes after them.", "structure": {"cell": {"a": 9.054, "b": 5.606, "c": 7.282}, "sites": [["In", "4c", 0.184, 0.25, 0.1697], ["B", "4c", 0.0694, 0.25, 0.6844], ["F", "4c", 0.1858, 0.25, 0.557], ["F", "4c", 0.4333, 0.25, 0.9038], ["F", "8d", 0.0821, 0.0458, 0.7967]], "relaxed_in": "r²SCAN", "starting_structure": "a measured one from the Crystallography Open Database", "slab": {"atoms": 48, "thickness_A": 11.3, "surface_cell": {"a": 5.61, "b": 11.62, "gamma": 90.0}}}, "values": {"surface_energy_J_per_m2": null, "ionisation_energy_eV": null, "electron_affinity_eV": null}, "ground_state": {"method": "r²SCAN", "program": "dft", "energy_above_hull_meV_per_atom": 0, "magnetic_order": "none"}, "notes_on_the_results": {"notes": ["More than 3.5 Å below the face, neighbouring atoms move 0.6 Å against each other as the slab relaxes, so it may no longer be a piece of this crystal. So its figures are unreliable, and none is given as a value."], "on_the_method": {"known_error": "None applies, since it gives no value."}}, "run_times": {"this_property": ["The learned potential PET-OMat, first guess at the structure, which DFT may not use (24 atoms): 8 s on 4 vCPUs (Intel Xeon).", "The learned potential PET-OMat, screening and relaxations of candidate slabs, 5 runs: from 2.1 min (at most 128 atoms, 1 face) to 10 min (at most 128 atoms, 12 faces) on 16 vCPUs (AMD EPYC), summing to 24 min.", "r²SCAN relaxation in a fixed cell, 6 runs (cell with vacuum): from 26 s (48 atoms, 6 k-points, 8 steps) to 46 s (48 atoms, 6 k-points, 10 steps) on 16 vCPUs (AMD EPYC), summing to 3.3 min.", "r²SCAN single point, 6 runs (cell with vacuum): from 13 s (48 atoms, 12 k-points) to 20 s (48 atoms, 8 k-points) on 16 vCPUs (AMD EPYC), summing to 95 s.", "r²SCAN single point, 5 runs: from 11 s (24 atoms, 36 k-points) to 25 s (48 atoms, 6 k-points, cell with vacuum) on 4 vCPUs (AMD EPYC), summing to 89 s.", "r²SCAN single point with band energies, 2 runs (72 atoms, 12 k-points, cell with vacuum): 35 s (bands at 22 k-points) and 41 s (bands at 18 k-points) on 16 vCPUs (AMD EPYC).", "r²SCAN single point with band energies, 2 runs (24 atoms, bands at 1 k-point): 8 s (18 k-points) and 15 s (24 k-points) on 4 vCPUs (AMD EPYC).", "HSE06 single point with band energies (24 atoms, 18 k-points, bands at 4 k-points): 16 s on 16 vCPUs (AMD EPYC).", "HSE06 single point, 2 runs (48 atoms, 6 k-points, cell with vacuum): 54 to 56 s each on 16 vCPUs (AMD EPYC).", "Together these used 8.6 vCPU-hours.", "These runs were for 4 cuts of its faces together."]}}